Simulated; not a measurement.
{"material": "amorphous In₇₃Si₂₇ oxide", "nominal_atomic_percent": {"In": 27.7, "O": 62.05, "Si": 10.25}, "how_its_cells_were_made": "The learned potential PET-MAD-S 1.6 cooled 6 melts of about 101 atoms (starting temperature 3400 to 4100 K) at 76 to 91 K/ps, with its pressure corrected to DFT's, to 45% of their starting temperature, and then to 300 K in a few ps. VASP, in r²SCAN+rVV10 without spin, then relaxed each glass's atoms and volume at 0 K. Springs kept the hot anions from pairing. So fast a quench leaves more disorder than a real glass has, and the composition may really crystallise or unmix.", "cell": "Number 6 of 6. One cell's values scatter about the glass's.", "atoms_in_the_cell": {"In": 28, "O": 62, "Si": 10}, "structure": {"method": "A learned potential's quench, last relaxed in r²SCAN+rVV10 by our DFT code.", "cubic_cell_side_angstrom": 10.937, "positions_angstrom": {"In": [[3.57, 3.07, 9.27], [0.39, 2.36, 3.95], [9.25, 7.55, 9.57], [5.78, 3.81, 7.03], [2.94, 0.75, 7.39], [10.19, 10.39, 2.16], [3.47, 2.55, 5.11], [1.53, 5.87, 8.72], [3.25, 8.57, 8.91], [9.29, 0.9, 9.73], [6.97, 4.9, 9.85], [6.55, 7.46, 7.18], [7.24, 1.27, 2.34], [9.34, 5.34, 6.76], [0.39, 2.6, 7.27], [2.53, 7.84, 1.57], [0.94, 9.63, 10.49], [9.1, 8.39, 5.53], [7.35, 8.74, 2.07], [9.22, 3.64, 1.51], [5.07, 3.22, 1.39], [8.18, 2.88, 4.87], [2.08, 4.64, 2.25], [4.41, 10.9, 0.33], [10.36, 7.27, 2.16], [5.2, 5.64, 3.9], [6.13, 10.86, 5.65], [1.15, 2.27, 0.11]], "O": [[5.25, 1.17, 1.69], [7.17, 7.24, 9.94], [9.23, 2.15, 3.03], [10.16, 3.07, 5.52], [0.78, 0.39, 3.2], [3.62, 8.81, 5.15], [3.0, 7.35, 7.34], [7.15, 4.47, 3.71], [5.12, 6.82, 5.69], [4.65, 0.78, 9.29], [8.89, 4.97, 10.6], [0.79, 4.36, 10.12], [1.78, 1.94, 8.94], [5.8, 9.64, 3.62], [10.74, 0.33, 0.19], [10.32, 5.9, 8.81], [3.23, 10.1, 2.88], [6.49, 1.33, 7.28], [6.88, 6.82, 2.79], [5.96, 9.25, 0.4], [9.76, 3.61, 8.22], [3.93, 2.74, 7.31], [3.08, 9.4, 10.82], [1.62, 4.1, 4.4], [2.63, 6.27, 5.08], [8.63, 7.3, 7.46], [9.92, 2.75, 10.56], [4.15, 0.5, 5.72], [7.21, 3.05, 1.18], [1.53, 4.6, 7.01], [7.74, 4.05, 6.48], [4.09, 4.45, 2.7], [6.94, 1.33, 4.39], [1.66, 10.12, 8.17], [2.33, 0.65, 1.0], [10.21, 9.41, 9.05], [7.3, 0.68, 9.78], [3.49, 5.18, 9.21], [0.52, 3.29, 1.92], [5.45, 8.83, 8.62], [5.38, 5.0, 0.21], [4.56, 7.28, 10.32], [9.14, 8.05, 0.68], [6.15, 5.59, 8.09], [7.22, 9.19, 6.13], [1.5, 7.67, 9.74], [4.9, 4.0, 5.19], [9.34, 8.73, 3.4], [10.67, 9.45, 6.32], [1.23, 6.5, 2.62], [9.28, 5.49, 2.61], [8.22, 10.58, 1.64], [5.99, 3.01, 9.21], [1.64, 1.66, 5.91], [10.92, 6.11, 5.6], [2.8, 1.91, 3.27], [3.22, 3.12, 0.34], [4.16, 7.68, 2.86], [0.74, 8.95, 1.52], [2.87, 5.96, 0.72], [8.34, 6.48, 4.97], [10.35, 0.71, 7.9]], "Si": [[2.33, 0.51, 2.62], [5.9, 8.21, 10.09], [6.18, 1.38, 8.85], [1.37, 5.29, 5.51], [7.98, 5.84, 3.53], [10.14, 4.31, 9.66], [3.56, 7.34, 5.84], [4.29, 9.1, 3.67], [4.06, 5.76, 10.61], [0.0, 10.11, 7.72]]}}, "density": {"method": "The volume that VASP's r²SCAN+rVV10 gave after the learned potential's quench.", "known_error": "It was 4% from the measured density (root mean square) in 45 oxide glasses and dense films.", "g_per_cm3": 5.7}, "thermal_conductivity": {"method": "Calculated by the harmonic theory of Allen and Feldman, in r²SCAN+rVV10 without spin, by our plane-wave PAW DFT code. That relaxed the cell's atoms again at its volume, to 0.003 eV/Å, and found its force constants by perturbation theory, at 500 eV and Γ. They were interpolated to 4×4×4 wavevectors, with the long-ranged forces of the Born charges. A mode's diffusivity sums its couplings to the others by the heat flux, and we gave that sum's delta function a Gaussian's standard deviation of 1.1 meV, which is four spacings of the lower half of the modes. The modes have Bose–Einstein statistics, and the structure is frozen at every temperature. Anharmonicity, the long free paths of sound waves, any electrons' heat and a film's interfaces are left out.", "known_error": "It usually reads low, and it failed its check on films. For about 55 bulk oxide glasses at room temperature, it gave a median 0.8 of the measured value, and 0.65 to 1.1 for eight in ten. About a quarter of those were measured as diffusivities, which we multiplied by our own heat capacities. For 19 oxide and nitride films the median was 0.8 too, but that range was 0.5 to 1.6, and it predicted the changes between one laboratory's films no better than assuming none. In–Zn and In–Ga–Zn oxides read 0.45 to 0.75, and no oxide of Hf or Zr could be checked. Other temperatures are nearly unchecked, and the cold values can be much lower still, as Si₃N₄'s was at 100 K.", "at_300_k_w_per_m_k": 0.632, "along_x_y_and_z_at_300_k_w_per_m_k": [0.653, 0.665, 0.579], "by_temperature_w_per_m_k": {"100 K": 0.369, "150 K": 0.476, "200 K": 0.548, "250 K": 0.597, "300 K": 0.632, "400 K": 0.675, "500 K": 0.7, "600 K": 0.714}}, "dielectric_response": {"method": "Perturbation theory in r²SCAN+rVV10 by our DFT code, on a shifted 2×2×2 mesh, with the ions' part from the harmonic modes at Γ. One soft mode can dominate that part in a cell.", "known_error": "These weren't themselves checked against measurements. In 356 oxide cells both constants were a median 2% above those of a method in VASP, whose static constant erred by about 25% against measured oxides. That one was 1.6 to 1.8 times too high for five of nine films with much La or Zr, and only 0.4 to 0.6 of the four highest measured constants, those of Nb₂O₅, SrTa₂O₆, LaLuO₃ and a bismuth borate.", "electronic_dielectric_constant": 3.76, "static_dielectric_constant": 12.8, "mean_born_charges_e": {"In": 3.26, "O": -1.99, "Si": 3.23}}, "run_times": ["r²SCAN+rVV10 relaxation, perturbation theory with a field and Allen–Feldman sums in our DFT code (100 atoms): 554 s on 16 vCPUs (AMD EPYC)."]}